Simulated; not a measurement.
{"formula": "SrAl2O4", "space_group": "P2_1", "property": "electronic permittivity and Born charges", "method": {"name": "HSE06 perturbation theory, with the ions held, on the structure from r²SCAN", "program": "dft", "known_error": "In our tests of HSE06 on 19 crystals without moments, the electronic permittivity was typically 2% from the measured one, and at worst 35% too low."}, "notes": ["The indices and the reflectance, at normal incidence, hold well below the gap and above the vibrations, and the polarisability is by Clausius and Mossotti's relation. A single permittivity is a mean over directions, and the single index and the reflectance follow from the mean electronic permittivity. The principal indices are listed lowest first, and the birefringence is their spread.", "Tensors have x along a and y in the plane of a and b, and a Born tensor is that of the atom at its site's listed position, with a row for each direction of the field. An element's sites are numbered in the structure's order.", "The structure's stability wasn't tested in HSE06.", "The remaining notes are on the crystal's structure and ground state.", "The gap in r²SCAN is typically 20 to 30% too narrow, by our tests."], "values": {"electronic_permittivity": 2.68, "refractive_index": 1.64, "principal_refractive_indices": [1.63, 1.637, 1.642], "birefringence": 0.011, "reflectance_below_the_gap": 0.058, "electronic_polarisability_Å3_per_formula_unit": 8.21, "electronic_permittivity_tensor": [[2.69, 0, 0.01], [0, 2.68, 0], [0.01, 0, 2.66]], "born_charges_e": [{"site": "Sr1", "mean": 2.45, "tensor": [[2.39, 0.04, 0.07], [0.05, 2.37, -0.05], [0.04, -0.04, 2.59]]}, {"site": "Sr2", "mean": 2.47, "tensor": [[2.45, 0.04, 0.1], [0.03, 2.43, -0.02], [0.12, -0.02, 2.52]]}, {"site": "Al1", "mean": 2.49, "tensor": [[2.46, 0.01, 0.05], [0.06, 2.61, 0.06], [0, -0.01, 2.4]]}, {"site": "Al2", "mean": 2.5, "tensor": [[2.61, 0.04, -0.05], [0.02, 2.47, -0.02], [0.04, 0.04, 2.43]]}, {"site": "Al3", "mean": 2.52, "tensor": [[2.47, 0.02, 0.04], [-0.01, 2.56, -0.05], [-0.01, 0.02, 2.53]]}, {"site": "Al4", "mean": 2.5, "tensor": [[2.65, -0.06, -0.01], [0, 2.47, -0.03], [0.02, -0.1, 2.38]]}, {"site": "O1", "mean": -1.87, "tensor": [[-2.07, -0.19, 0.12], [-0.21, -1.81, 0.33], [0.14, 0.36, -1.72]]}, {"site": "O2", "mean": -1.85, "tensor": [[-1.87, 0.24, -0.33], [0.23, -1.9, -0.03], [-0.34, -0.02, -1.78]]}, {"site": "O3", "mean": -1.88, "tensor": [[-1.8, -0.04, -0.12], [-0.01, -2.16, -0.27], [-0.11, -0.29, -1.69]]}, {"site": "O4", "mean": -1.88, "tensor": [[-1.49, 0.12, 0.08], [0.14, -1.76, -0.07], [0.04, -0.03, -2.39]]}, {"site": "O5", "mean": -1.85, "tensor": [[-1.7, -0.16, -0.22], [-0.17, -2.18, 0.32], [-0.22, 0.34, -1.67]]}, {"site": "O6", "mean": -1.88, "tensor": [[-1.82, 0.15, 0.12], [0.14, -1.42, -0.06], [0.13, -0.02, -2.38]]}, {"site": "O7", "mean": -1.86, "tensor": [[-2.13, 0.2, 0.34], [0.2, -1.8, -0.15], [0.36, -0.18, -1.64]]}, {"site": "O8", "mean": -1.86, "tensor": [[-2.14, -0.14, -0.2], [-0.14, -1.87, -0.17], [-0.21, -0.17, -1.58]]}]}, "measured": ["Measured: refractive index 1.649 (at 589 nm, least principal value).", "Measured: refractive index 1.663 (at 589 nm, greatest principal value)."], "structure": {"cell": {"a": 5.163, "b": 8.809, "c": 8.446, "beta": 93.5}, "sites": [["Sr", "2a", 0.1991, 0, 0.0302], ["Sr", "2a", 0.2515, 0.993, 0.4898], ["Al", "2a", 0.2001, 0.3229, 0.3199], ["Al", "2a", 0.2224, 0.3247, 0.7081], ["Al", "2a", 0.2711, 0.6547, 0.2001], ["Al", "2a", 0.2882, 0.6619, 0.8099], ["O", "2a", 0.0626, 0.1983, 0.8284], ["O", "2a", 0.0977, 0.8275, 0.7941], ["O", "2a", 0.1015, 0.5092, 0.7323], ["O", "2a", 0.1182, 0.275, 0.513], ["O", "2a", 0.344, 0.5027, 0.3283], ["O", "2a", 0.3537, 0.6064, 0.0082], ["O", "2a", 0.4085, 0.1769, 0.2686], ["O", "2a", 0.4367, 0.8218, 0.264]], "relaxed_in": "r²SCAN", "starting_structure": "a measured one from the Crystallography Open Database"}, "ground_state": {"method": "r²SCAN", "program": "dft", "energy_above_hull_meV_per_atom": 0, "magnetic_order": "none"}, "run_times": {"this_property": ["HSE06 single point (28 atoms, 12 k-points): 96 s on 16 vCPUs (Intel Xeon).", "HSE06 DFPT permittivity and Born charges with their ground state (28 atoms, 12 k-points): 11 min on 16 vCPUs (AMD EPYC).", "Together these used 3.3 vCPU-hours."]}}